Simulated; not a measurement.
{"formula": "YAuGa", "space_group": "P-6m2", "property": "Mössbauer parameters", "of": {"nucleus": "197Au"}, "method": {"name": "r²SCAN", "program": "dft", "known_error": "Those of linear gold(I) were 11 to 38% too small, and those of square-planar gold(III) up to 1.9 mm/s off, most of all where the measured one is near zero."}, "notes": ["Spin–orbit coupling is left out, which can move the gradients at and beside Au. In our tests it moved some heavy elements' by next to nothing, and Bi's in Bi₂Se₃ by over half.", "The line was fitted to shifts from −1.47 to +2.45 mm/s, so one outside that range may be further off."], "caution": "The crystal's structure or ground state is in some doubt; see the notes after the results.", "values": {"sites": {"Au": {"isomer_shift_mm_per_s": null, "quadrupole_splitting_mm_per_s": 4.42, "Vzz_1e21_V_per_m2": 41.7, "asymmetry": 0, "Vzz_axis": "along c"}}}, "structure": {"cell": {"a": 4.497, "c": 7.106}, "sites": [["Y", "1a", 0, 0, 0], ["Y", "1b", 0, 0, 0.5], ["Au", "2h", "1/3", "2/3", 0.2399], ["Ga", "2i", "2/3", "1/3", 0.2817]], "relaxed_in": "r²SCAN", "starting_structure": "a calculated one from the Alexandria database"}, "ground_state": {"method": "r²SCAN", "program": "dft", "energy_above_hull_meV_per_atom": 15, "magnetic_order": "none"}, "notes_on_the_results": {"notes": ["The parameters are for atoms at rest. Velocities are for the γ ray of 77.3 keV. The splitting has the sign of eQVzz, for the ground level's tabulated quadrupole moment Q of +547 mb (Stone, IAEA, INDC(NDS)-0833, 2021).", "At Au the isomer shift comes out as +4.51 mm/s.", "By Löwdin's projections in the DFT code, Au's d orbitals hold 9.55 electrons, and dxy + dx²−y² − (dxz + dyz)/2 − dz² is −0.07, with z along the axis of Vzz. These counts move charge from anions to cations, so they compare only between sites with like neighbours, and to about 0.03 electron. A positive imbalance makes Vzz more positive, but uneven p orbitals, which aren't counted, often outweigh it.", "The isomer shift is against a source in Pt, from the density at the nucleus by a straight line that is fitted to the measured shifts of 12 sites. It misses those by nearly a fifth of their range, so the shift isn't given as a value.", "The remaining notes are on the crystal's structure and ground state.", "The crystal lies 15 meV per atom above another structure of this formula, one built by analogy with a form of CeAgGa, in space group Imm2."]}, "run_times": {"this_property": ["r²SCAN single point with electric field gradients (6 atoms, 3,888 k-points): 78 s on 4 vCPUs (Intel Xeon).", "r²SCAN single point with electric field gradients on a coarser k-mesh as a check (6 atoms, 1,764 k-points): 14 s on 4 vCPUs (Intel Xeon).", "r²SCAN single point (6 atoms, 847 k-points): 29 s on 4 vCPUs (Intel Xeon).", "Together these used 8.1 vCPU-minutes."]}}